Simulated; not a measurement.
{"formula": "Bi2Zr2O7", "space_group": "P2_1", "property": "relaxed structure and formation energy", "method": {"name": "r²SCAN", "program": "dft", "known_error": "On oxides and halides in our tests, it missed measured formation enthalpies by 0.07 eV per atom and volumes by 1% on average. Its competing phases and elements may have used any of our builds. Put on one zero, their energies agreed within 0.13 meV per atom in nine of ten, but about one magnetic run in fifty ended in another state."}, "notes": ["A learned potential took the relaxation's first steps, and DFT finished it. No distortion of lower symmetry was looked for, except any that an order of spins or orbitals brings, so the crystal may be unstable against one.", "The values with spin–orbit coupling rest on a further run, with no atom moved. All the others leave it out. In our tests on four compounds of Pb, formation energies lay 0.12 eV per atom below measured enthalpies on average without the coupling, and 0.03 below with it.", "The hull is built from a list of measured and predicted phases of these elements, in the same method. Most of those were relaxed by a learned potential and then loosely by DFT, which in a few left the potential's cell as it was.", "In our tests the cohesive energies of 22 transition metals missed by 0.4 eV per atom on average, and a compound carries its elements' errors in proportion.", "Without spin–orbit coupling, which lowers free atoms of Tl, Pb, Bi and Po, the cohesive energy is too high.", "A label such as Bi1 counts that element's sites, in the structure's order.", "The formation energy is relative to rhombohedral Bi, ω-Zr (lower in r²SCAN than its usual form) and O₂ molecules.", "With spin–orbit coupling a gap in r²SCAN is usually too narrow, so it needn't be nearer the real one than the gap without."], "caution": "Some of these results are doubtful; see the notes after them.", "structure": {"cell": {"a": 8.06, "b": 5.764, "c": 13.801, "beta": 98.45}, "sites": [["Bi", "2a", 0.1322, -0.0028, 0.0601], ["Bi", "2a", 0.2235, 0.5, 0.3837], ["Bi", "2a", 0.2843, 0.9825, 0.6186], ["Bi", "2a", 0.3692, 0.4319, 0.9083], ["Zr", "2a", 0.0313, 0.5054, 0.6088], ["Zr", "2a", 0.0792, 0.9879, 0.8145], ["Zr", "2a", 0.4165, 0.4851, 0.178], ["Zr", "2a", 0.477, 0.0035, 0.3883], ["O", "2a", 0.0137, 0.204, 0.6857], ["O", "2a", 0.0608, 0.8153, 0.5212], ["O", "2a", 0.0821, 0.2561, 0.9187], ["O", "2a", 0.116, 0.779, 0.9345], ["O", "2a", 0.1242, 0.732, 0.718], ["O", "2a", 0.1802, 0.4316, 0.2154], ["O", "2a", 0.2235, 0.1037, 0.3886], ["O", "2a", 0.2709, 0.4118, 0.5827], ["O", "2a", 0.3308, 0.1027, 0.8179], ["O", "2a", 0.3769, 0.7878, 0.1003], ["O", "2a", 0.4, 0.2859, 0.0529], ["O", "2a", 0.428, 0.6922, 0.3174], ["O", "2a", 0.4531, 0.8157, 0.5222], ["O", "2a", 0.4858, 0.7295, 0.7212]], "relaxed_in": "r²SCAN", "before_relaxation": {"source": "a calculated one from the Alexandria database", "space_group": "P2_1", "cell": {"a": 8.133, "b": 5.803, "c": 14.007, "beta": 98.4}, "sites": [["Bi", "2a", 0.1324, 0, 0.0574], ["Bi", "2a", 0.2245, 0.5011, 0.3862], ["Bi", "2a", 0.2855, 0.9889, 0.6215], ["Bi", "2a", 0.3684, 0.4311, 0.9098], ["Zr", "2a", 0.0309, 0.5075, 0.6077], ["Zr", "2a", 0.0779, 0.9859, 0.8133], ["Zr", "2a", 0.4164, 0.4847, 0.1787], ["Zr", "2a", 0.4772, 0.0064, 0.3891], ["O", "2a", 0.0149, 0.2016, 0.6836], ["O", "2a", 0.0618, 0.8188, 0.5223], ["O", "2a", 0.0845, 0.2536, 0.9192], ["O", "2a", 0.1142, 0.7728, 0.9323], ["O", "2a", 0.1258, 0.7283, 0.7184], ["O", "2a", 0.1807, 0.4328, 0.2161], ["O", "2a", 0.2232, 0.1046, 0.3876], ["O", "2a", 0.2701, 0.4076, 0.5796], ["O", "2a", 0.3298, 0.1047, 0.8154], ["O", "2a", 0.3768, 0.786, 0.0999], ["O", "2a", 0.4002, 0.2805, 0.0548], ["O", "2a", 0.4302, 0.6918, 0.3189], ["O", "2a", 0.4524, 0.819, 0.523], ["O", "2a", 0.4842, 0.7277, 0.7212]]}}, "values": {"formation_energy_eV_per_atom": -2.562, "energy_above_hull_meV_per_atom": 62, "cohesive_energy_eV_per_atom": 5.82, "band_gap_eV": 3.62, "gap_is_direct": false, "least_direct_gap_eV": 3.77, "density_g_per_cm3": 7.46, "volume_Å3_per_atom": 14.41, "magnetic_order": "none", "formation_energy_with_spin_orbit_eV_per_atom": -2.475, "band_gap_with_spin_orbit_eV": 3.18, "least_direct_gap_with_spin_orbit_eV": 3.26, "dimensions_of_bonding": 3, "is_polar": true, "nearest_neighbours_Å": {"Zr–O": 2.03, "Bi–O": 2.13}, "neighbours": {"Bi1": "6 O at 2.13 to 2.74 Å [1 more O at 3.28 Å]", "Bi2": "9 O (4 at 2.29 to 2.33 and 5 at 2.76 to 3.06 Å) [2 more O at 3.32 Å]", "Bi3": "8 O at 2.25 to 2.81 Å [1 more O at 3.22 Å]", "Bi4": "6 O (3 at 2.15 to 2.27 and 3 at 2.55 to 2.92 Å) [2 more O at 3.35 Å]", "Zr1, Zr2, Zr3 and Zr4": "6 O at 2.03 to 2.25 Å [ZrO₆ octahedron, uneven bonds, angles 78 to 104°]", "O1, O9, O12 and O13": "2 Zr at 2.05 to 2.25 Å and 2 Bi (1 at 2.25 to 2.33 and 1 at 2.65 to 2.93 Å)", "O2": "2 Zr at 2.14 and 2.19 Å and 3 Bi (1 at 2.30, 1 at 3.00 and 1 at 3.06 Å)", "O3": "1 Zr at 2.11 Å and 3 Bi (1 at 2.27, 1 at 2.44 and 1 at 2.55 Å)", "O4": "1 Zr at 2.03 Å and 3 Bi (1 at 2.13, 1 at 2.59 and 1 at 2.92 Å)", "O5, O6, O7 and O14": "2 Zr at 2.05 to 2.14 Å and 1 Bi at 2.29 to 2.48 Å", "O8": "2 Zr at 2.08 and 2.09 Å (143° apart) and 2 Bi at 2.52 and 2.76 Å", "O10": "1 Zr at 2.05 Å and 2 Bi at 2.23 and 2.31 Å", "O11": "1 Zr at 2.06 Å and 3 Bi (1 at 2.15, 1 at 2.74 and 1 at 2.76 Å)"}, "shortest_distances_of_other_pairs_Å": {"Bi–Zr": 3.35, "Bi–Bi": 3.82, "Zr–Zr": 3.95}, "lowest_mixture_of_other_formulas": [{"formula": "ZrO2", "space_group": "P2_1/c", "share_of_atoms": 0.545, "formation_energy_eV_per_atom": -3.742, "structure_is_from": "the Materials Project"}, {"formula": "Bi2O3", "space_group": "P2_1/c", "share_of_atoms": 0.455, "formation_energy_eV_per_atom": -1.284, "structure_is_from": "the Materials Project"}], "energy_above_that_mixture_meV_per_atom": 62}, "measured": ["Measured on Bi2Zr2O7 (defect fluorite, Fm-3m): band gap 2.27 eV (powder, UV-Vis-NIR diffuse reflectance)."], "notes_on_the_results": {"notes": ["Through its 6 to 9 O, each Bi shares faces with 0 to 2 Zr, edges with 3 to 5 Bi and 1 to 6 Zr, and corners with 1 to 5 Bi and 0 to 4 Zr. Through their 6 O, Zr1 and Zr4 each share a face with 1 Bi, edges with 4 Bi, and corners with 1 Bi and 6 Zr (Zr–O–Zr 143 to 152°). Through its 6 O, Zr2 shares a face with 1 Bi, edges with 3 Bi, and corners with 3 Bi and 4 Zr (Zr–O–Zr 143 to 152°). Through its 6 O, Zr3 shares a face with 1 Bi, edges with 2 Bi, and corners with 4 Bi and 4 Zr (Zr–O–Zr 143 to 149°).", "Another structure of this formula, one built by analogy with a form of Bi₂Hf₂O₇, in space group C2, lies 29 meV per atom below the crystal. That structure has a formation energy of −2.592 eV per atom and 14.7 Å³ per atom, and is listed with 22 atoms in its primitive cell. On its own mesh of k-points, that structure's gap is 3.3 eV in r²SCAN.", "No moments survive from a start with parallel spins.", "The band gap is indirect, from the zone-boundary point k = (0, 0, 0.5) to the zone-boundary point k = (0.5, 0, 0). The least direct gap lies at a point near k = (0.17, 0, −0.36). Here k is in the reciprocal axes of the conventional cell.", "Its band edges weren't searched for again with spin–orbit coupling, so its gap with that may be too wide.", "Without spin–orbit coupling, a wide gap in r²SCAN of an oxide of Bi is typically within about 10% of the measured edge of absorption."]}, "run_times": {"relaxation_and_ground_state": ["The learned potential PET-MAD, first guess at the structure, which DFT may not use (44 atoms): 19 s on 4 vCPUs (Intel Xeon).", "r²SCAN single point, 2 runs (44 atoms): 27 s (18 k-points, spin-polarised) and 34 s (72 k-points) on 16 vCPUs (AMD EPYC).", "r²SCAN single point (44 atoms, 12 k-points): 32 s on 4 vCPUs (AMD EPYC).", "r²SCAN relaxation (44 atoms, 18 k-points, 10 steps): 52 s on 16 vCPUs (AMD EPYC).", "r²SCAN single point with band energies, 2 runs (44 atoms, 18 k-points): 40 s (bands at 42 k-points) and 47 s (bands at 32 k-points) on 16 vCPUs (AMD EPYC).", "r²SCAN+SOC single point with band energies (44 atoms, 12 k-points, bands at 12 k-points): 77 s on 16 vCPUs (AMD EPYC).", "Together these used 77 vCPU-minutes."]}}